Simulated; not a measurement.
{"formula": "KH2SeI", "space_group": "Pmma", "property": "refractive index and optical absorption", "method": {"name": "r²SCAN+rVV10 by independent particles, moved to HSE06's gap, without excitons, local fields, phonons or spin–orbit coupling", "program": "dft", "known_error": "In our tests on 54 crystals with direct gaps over 1.2 eV, it missed the refractive index measured below the gap by 3% on average, while Abbe numbers were about a quarter too high, and absorption near the edge was often only half the measured."}, "notes": ["Local fields would lower the index and the absorption most for light polarised perpendicular to its layers. In our tests on four layered semiconductors, that index less the one within the layers was 0.2 to 0.6 too high, so a large birefringence may be half the real one, and a small one many times too small or of the wrong sign. If p, d or f levels of I form a band edge, spin–orbit coupling mixes them, which can shrink the spread between polarisations.", "The remaining notes are on the crystal's structure and ground state.", "The gap in r²SCAN+rVV10 is typically 20 to 30% too narrow, by our tests.", "With spin–orbit coupling a gap in r²SCAN+rVV10 is usually too narrow, so it needn't be nearer the real one than the gap without."], "caution": "Some of these results are doubtful; see the notes after them.", "values": {"refractive_index_at_long_wavelengths": 1.71, "electronic_permittivity": 2.93, "refractive_index_at_589_nm": 1.75, "refractive_index_at_589_nm_by_polarisation": {"along a": 1.66, "along b": 1.77, "along c": 1.83}, "birefringence_at_long_wavelengths": 0.14, "birefringence_at_589_nm": 0.163, "abbe_number": 23, "onset_of_direct_absorption_at_1_per_μm_eV": 4.73, "onset_above_band_gap_eV": 0.08, "onset_of_direct_absorption_at_10_per_μm_eV": 5.34, "direct_absorption_at_589_nm_per_μm": 0, "efficiency_of_an_ideal_solar_cell_0.5_μm_thick_by_direct_absorption_percent": 0.0}, "structure": {"cell": {"a": 9.48, "b": 4.925, "c": 6.567}, "sites": [["K", "2a", 0, 0, 0], ["H", "4k", 0.25, 0.2138, 0.468], ["Se", "2e", 0.25, 0, 0.626], ["I", "2f", 0.25, 0.5, 0.1005]], "relaxed_in": "r²SCAN+rVV10", "starting_structure": "a calculated one, made by putting other elements into a structure from the Materials Project or the Crystallography Open Database and relaxing it with the learned potential PET-OMat"}, "ground_state": {"method": "r²SCAN+rVV10", "program": "dft", "energy_above_hull_meV_per_atom": 42, "magnetic_order": "none"}, "notes_on_the_results": {"notes": ["Every transition is moved up by 0.56 eV, which makes the least direct gap 4.68 eV, as in HSE06. The band gap in HSE06 is 4.65 eV, and without phonons nothing is absorbed between the two.", "The transition across r²SCAN+rVV10's least direct gap, at Γ, is allowed: its Kane energy 2|p|²/m is 2.87 eV, as a mean over polarisations (0.00 along a, 0.00 along b and 8.6 along c). That is summed over the 2 transitions within about 0.03 eV of the lowest.", "Some polarisation reaches 1 per μm at 4.69 eV, and at 5.14 eV all of them do, a spread of 0.45 eV. By axis, it is first reached at 5.14 eV along a, 4.91 eV along b and 4.69 eV along c.", "Up to 12 eV, the mean ε₂, smoothed by 0.1 eV, has peaks of 5.2 at 5.8 eV, 4.4 at 7.3 eV and 3.4 at 10.3 eV.", "Spin–orbit coupling, which is left out, narrows the least direct gap by 0.24 eV, and may move the onsets by as much.", "The onsets share the error of HSE06's gap. In our tests on crystals other than halides to which it gave 4 to 6 eV, HSE06 missed 14 measured band gaps by 0.4 eV on average, nearly always too narrow, and 28 edges of absorption by as much, either way."]}, "run_times": {"this_property": ["HSE06 single point with band energies (10 atoms, 16 k-points, bands at 6 k-points): 20 s on 16 vCPUs (Intel Xeon).", "r²SCAN+rVV10 single point with independent-particle optics (10 atoms, 48 k-points, 24-point k-mesh for the optics, 98 bands, k·p interpolation between the k-points): 51 s on 4 vCPUs (Intel Xeon).", "r²SCAN+rVV10 single point with independent-particle optics (10 atoms, 48 k-points, 1 k-point for the optics, 27 empty bands): 12 s on 4 vCPUs (AMD EPYC).", "Together these used 9.5 vCPU-minutes."]}}